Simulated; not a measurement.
{"material": "amorphous P₀.₈Hf₀.₂O₂.₄ on InSb", "family": "amorphous insulators on silicon, germanium and other cubic channels", "design": {"channel": "InSb", "host": "P", "guest": "Hf", "share": 0.2, "nitrogen": 0}, "what": "one periodic stack of amorphous P₀.₈Hf₀.₂O₂.₄ and InSb(001), with two interfaces", "formula": "Hf11In48O144P44Sb40", "method": "A stack is periodic, with two abrupt interfaces on InSb(001), and has no native oxide, interlayer, hydrogen or fixed charge. Both of the channel's faces end in In. The insulator has just enough extra anions to take the electrons of the faces' cut bonds. The insulator was melted and quenched between the faces by the learned potential PET-MAD, with every mass set to 25 u, under restraints that keep the channel whole, its back bonds free of anions, the anions apart and the film unpolarised. Then r²SCAN relaxed it for up to about eight steps at one k-point, with the channel's inner planes held, and lined up the two sides by the potentials at their atoms. The insulator's edges are medians over 6 cells of the glass alone, which PET-MAD quenched and r²SCAN relaxed. They are from PBE0 with 1/ε∞ of exact exchange, in one snapshot of PET-MAD's zero-point and 300 K vibrations. The channel's edges are HSE06's at r²SCAN's lattice, with the valence edge raised as spin–orbit coupling raises r²SCAN's. The code is our DFT code, but for the channel's lattice and spin–orbit shift and the glass's ε∞, which are VASP's.", "check_against_measurements": {"summary": "This method failed its check, against internal photoemission from one group on 12 channels and photoemission from seven groups on silicon. Between channels, a change in the insulator's conduction edge over the channel's valence edge was 0.68 eV off (root mean square), where 0.5 was allowed and predicting no change gives 0.70. A change of insulator was 0.69 eV off for electrons, against 0.64, and 0.87 for holes, against 0.92. Without silica, both were about twice as far off as predicting no change. Against internal photoemission, the conduction edges of insulators other than silica lay 0.5 eV too low on silicon, on average, and 0.5 eV too high on germanium. Barriers for holes were 0.7 eV too high on average, and Al₂O₃'s and HfO₂'s on silicon 0.9 to 2.3 eV too high. Nine of the alloy channels weren't compared, SiGe among them. The channel's gap, which the barrier for electrons subtracts, is unchecked, as are the density, the permittivity and the bonds.", "properties": {}}, "caveats": ["The potential feels no long-range field, and it sets where the ions near the interface end up, and so the interface's dipole. Melting eight pairs again in r²SCAN moved their mean barriers by up to 0.7 eV, and the standard errors leave that out.", "A stack has a gap if r²SCAN gives it over 0.3 eV at its one k-point. The others are averaged in, and the mean is unsound if they are the majority.", "By our own rule, a cell is partly crystallised if its cations' strongest Bragg peak is over half a perfect crystal's. Glassy ones have 0.15 to 0.4 of it, and some lie between.", "The hybrid's gaps of these glasses can miss those of real films by about 2 eV either way. Silica's is 9.9 eV against a measured 8.9 (Afanas'ev and Stesmans, 2000)."], "caution": "Some of these results are doubtful; see the notes after them.", "this_stack": {"electron_barrier_ev": null, "hole_barrier_ev": null, "r2scan_gap_at_one_k_point_ev": 0.194}, "mean_of_all_stacks": {"electron_barrier_ev": null, "hole_barrier_ev": null, "percent_with_a_gap": 0.0}, "partly_crystallised": false, "strongest_bragg_peak_of_the_cations": 0.18, "mean_atom_of_the_channel_faces": {"bonds_to_insulator_anions": 2.75, "bonds_to_insulator_cations": 0.312, "bonds_along_the_face": 0.0, "share_with_under_four_bonds": 0.062}, "largest_force_left_ev_angstrom": 0.264, "quench_ps": 13.8, "structure_from_learned_potential": {"lattice_angstrom": [[13.113, 0.0, 0.0], [0.0, 13.113, 0.0], [0.0, 0.0, 37.486]], "sites_fractional": [["In", 0.9578, 0.9961, 0.4375], ["In", 0.2464, 0.2303, 0.4443], ["In", 0.0262, 0.539, 0.4334], ["In", 0.2238, 0.7619, 0.4292], ["In", 0.4874, 0.9756, 0.4423], ["In", 0.7642, 0.2643, 0.4257], ["In", 0.5128, 0.5099, 0.4384], ["In", 0.7704, 0.8062, 0.4559], ["Sb", 0.1383, 0.3779, 0.3941], ["Sb", 0.3821, 0.1219, 0.398], ["Sb", 0.1084, 0.8963, 0.3885], ["Sb", 0.3757, 0.6335, 0.3956], ["Sb", 0.6292, 0.3917, 0.3899], ["Sb", 0.8851, 0.133, 0.3855], ["Sb", 0.6325, 0.867, 0.3982], ["Sb", 0.8762, 0.6502, 0.3945], ["In", 0.0161, 0.2659, 0.3481], ["In", 0.2554, 0.0064, 0.3509], ["In", 0.0018, 0.7528, 0.3483], ["In", 0.2565, 0.503, 0.3509], ["In", 0.501, 0.253, 0.3519], ["In", 0.7484, 0.9981, 0.3508], ["In", 0.5035, 0.7504, 0.3511], ["In", 0.7663, 0.5161, 0.3505], ["Sb", 0.125, 0.125, 0.3061], ["Sb", 0.375, 0.375, 0.3061], ["Sb", 0.125, 0.625, 0.3061], ["Sb", 0.375, 0.875, 0.3061], ["Sb", 0.625, 0.125, 0.3061], ["Sb", 0.875, 0.375, 0.3061], ["Sb", 0.625, 0.625, 0.3061], ["Sb", 0.875, 0.875, 0.3061], ["In", 0.0, 0.0, 0.2624], ["In", 0.25, 0.25, 0.2624], ["In", 0.0, 0.5, 0.2624], ["In", 0.25, 0.75, 0.2624], ["In", 0.5, 0.0, 0.2624], ["In", 0.75, 0.25, 0.2624], ["In", 0.5, 0.5, 0.2624], ["In", 0.75, 0.75, 0.2624], ["Sb", 0.125, 0.375, 0.2186], ["Sb", 0.375, 0.125, 0.2186], ["Sb", 0.125, 0.875, 0.2186], ["Sb", 0.375, 0.625, 0.2186], ["Sb", 0.625, 0.375, 0.2186], ["Sb", 0.875, 0.125, 0.2186], ["Sb", 0.625, 0.875, 0.2186], ["Sb", 0.875, 0.625, 0.2186], ["In", 0.0, 0.25, 0.1749], ["In", 0.25, 0.0, 0.1749], ["In", 0.0, 0.75, 0.1749], ["In", 0.25, 0.5, 0.1749], ["In", 0.5, 0.25, 0.1749], ["In", 0.75, 0.0, 0.1749], ["In", 0.5, 0.75, 0.1749], ["In", 0.75, 0.5, 0.1749], ["Sb", 0.125, 0.125, 0.1312], ["Sb", 0.375, 0.375, 0.1312], ["Sb", 0.125, 0.625, 0.1312], ["Sb", 0.375, 0.875, 0.1312], ["Sb", 0.625, 0.125, 0.1312], ["Sb", 0.875, 0.375, 0.1312], ["Sb", 0.625, 0.625, 0.1312], ["Sb", 0.875, 0.875, 0.1312], ["In", 0.001, 0.995, 0.0882], ["In", 0.2466, 0.256, 0.0867], ["In", 0.0086, 0.4887, 0.0866], ["In", 0.2423, 0.7575, 0.0881], ["In", 0.4969, 0.0039, 0.0858], ["In", 0.7506, 0.249, 0.0869], ["In", 0.5113, 0.4872, 0.0897], ["In", 0.7537, 0.7508, 0.085], ["Sb", 0.1478, 0.3921, 0.0404], ["Sb", 0.3683, 0.133, 0.0414], ["Sb", 0.0964, 0.8493, 0.0441], ["Sb", 0.3961, 0.6369, 0.0558], ["Sb", 0.6228, 0.3691, 0.0417], ["Sb", 0.8727, 0.1161, 0.0466], ["Sb", 0.6493, 0.9055, 0.0456], ["Sb", 0.8699, 0.6017, 0.0435], ["In", 0.0117, 0.2462, 0.011], ["In", 0.2168, 0.9983, 0.0128], ["In", 0.9795, 0.7037, 0.9889], ["In", 0.2998, 0.5662, 0.9961], ["In", 0.4948, 0.2562, 0.9919], ["In", 0.7796, 0.0164, 0.9818], ["In", 0.534, 0.7563, 0.0122], ["In", 0.7178, 0.5128, 0.9931], ["O", 0.0297, 0.8674, 0.8118], ["Hf", 0.901, 0.0905, 0.7536], ["O", 0.4084, 0.7028, 0.8654], ["O", 0.484, 0.9768, 0.6649], ["O", 0.0427, 0.1215, 0.6478], ["P", 0.8059, 0.0457, 0.8287], ["O", 0.8789, 0.1722, 0.616], ["P", 0.7058, 0.4166, 0.6355], ["O", 0.0947, 0.8741, 0.4899], ["P", 0.0459, 0.417, 0.882], ["O", 0.4394, 0.8936, 0.4886], ["O", 0.6751, 0.9588, 0.6786], ["O", 0.4772, 0.432, 0.487], ["P", 0.8884, 0.5285, 0.9256], ["O", 0.6929, 0.1814, 0.7602], ["O", 0.8603, 0.9561, 0.8444], ["P", 0.2394, 0.7105, 0.6803], ["O", 0.2703, 0.7088, 0.7768], ["O", 0.0114, 0.4783, 0.5797], ["O", 0.9551, 0.2927, 0.6594], ["O", 0.739, 0.1023, 0.5114], ["P", 0.541, 0.592, 0.7539], ["O", 0.8733, 0.666, 0.7334], ["Hf", 0.0812, 0.601, 0.8254], ["O", 0.9978, 0.6838, 0.8531], ["O", 0.8405, 0.7834, 0.9886], ["O", 0.4435, 0.7704, 0.8074], ["O", 0.8185, 0.4762, 0.9514], ["P", 0.4073, 0.4312, 0.8789], ["P", 0.4925, 0.4768, 0.9497], ["O", 0.7351, 0.1565, 0.5754], ["O", 0.2037, 0.754, 0.7172], ["O", 0.3477, 0.8663, 0.7433], ["O", 0.2894, 0.4526, 0.4959], ["Hf", 0.5879, 0.0834, 0.784], ["O", 0.6153, 0.9891, 0.7419], ["Hf", 0.6533, 0.7107, 0.7092], ["P", 0.646, 0.1377, 0.8656], ["P", 0.0495, 0.8475, 0.9168], ["O", 0.637, 0.6414, 0.8934], ["O", 0.7959, 0.6573, 0.4772], ["O", 0.9323, 0.2159, 0.7332], ["O", 0.9835, 0.2906, 0.9591], ["P", 0.3661, 0.3625, 0.6703], ["O", 0.5103, 0.5858, 0.7926], ["O", 0.9324, 0.4091, 0.5136], ["O", 0.9846, 0.6913, 0.6713], ["O", 0.4456, 0.8001, 0.5967], ["Hf", 0.8742, 0.5729, 0.6856], ["O", 0.9254, 0.4632, 0.715], ["O", 0.9633, 0.6007, 0.9424], ["P", 0.7436, 0.7731, 0.9668], ["O", 0.1674, 0.1248, 0.4766], ["P", 0.6157, 0.1647, 0.9414], ["O", 0.0717, 0.6355, 0.6137], ["O", 0.2637, 0.933, 0.5115], ["O", 0.7232, 0.8368, 0.7279], ["O", 0.9461, 0.8497, 0.8987], ["O", 0.5978, 0.0297, 0.8727], ["Hf", 0.2574, 0.7415, 0.8847], ["Hf", 0.8719, 0.3295, 0.7025], ["P", 0.2633, 0.8004, 0.7523], ["O", 0.7637, 0.113, 0.8612], ["O", 0.7819, 0.7428, 0.8643], ["O", 0.7422, 0.6414, 0.6758], ["P", 0.0201, 0.0348, 0.953], ["O", 0.4067, 0.2503, 0.7028], ["O", 0.7423, 0.9728, 0.5595], ["P", 0.7162, 0.5864, 0.4924], ["P", 0.0791, 0.1145, 0.5023], ["O", 0.6086, 0.8882, 0.6213], ["P", 0.6857, 0.0773, 0.5485], ["O", 0.5105, 0.6888, 0.7339], ["O", 0.6483, 0.253, 0.9648], ["Hf", 0.9106, 0.8064, 0.8465], ["O", 0.0755, 0.7154, 0.4536], ["O", 0.3445, 0.6981, 0.6723], ["O", 0.0402, 0.2664, 0.6006], ["O", 0.3066, 0.8143, 0.9268], ["O", 0.599, 0.8447, 0.5576], ["O", 0.5762, 0.3051, 0.7287], ["O", 0.8614, 0.2971, 0.5646], ["P", 0.3758, 0.3865, 0.4754], ["O", 0.4475, 0.7804, 0.9681], ["O", 0.9829, 0.0777, 0.4836], ["O", 0.8245, 0.5806, 0.8943], ["P", 0.9933, 0.211, 0.6331], ["P", 0.8571, 0.4049, 0.4833], ["O", 0.363, 0.407, 0.4353], ["O", 0.3868, 0.5067, 0.8487], ["P", 0.9322, 0.7073, 0.7644], ["O", 0.4395, 0.5649, 0.9686], ["O", 0.4787, 0.5011, 0.7347], ["O", 0.7917, 0.9928, 0.4581], ["O", 0.2743, 0.323, 0.6535], ["O", 0.3565, 0.2746, 0.4835], ["P", 0.5555, 0.8039, 0.5956], ["O", 0.0174, 0.6347, 0.7775], ["O", 0.0382, 0.4656, 0.8442], ["O", 0.7354, 0.2334, 0.6969], ["O", 0.9776, 0.7274, 0.5132], ["O", 0.8689, 0.7466, 0.7952], ["P", 0.1698, 0.4299, 0.4939], ["O", 0.6783, 0.1489, 0.4491], ["Hf", 0.7393, 0.6352, 0.5821], ["O", 0.0947, 0.0786, 0.9807], ["P", 0.0527, 0.8862, 0.7732], ["O", 0.7314, 0.4975, 0.6065], ["O", 0.4447, 0.3302, 0.8703], ["O", 0.9315, 0.8431, 0.4605], ["P", 0.7427, 0.6728, 0.8941], ["P", 0.7028, 0.9492, 0.7192], ["O", 0.1629, 0.6108, 0.6752], ["P", 0.0163, 0.7792, 0.4816], ["O", 0.8769, 0.1127, 0.8062], ["O", 0.2662, 0.7214, 0.9837], ["O", 0.7846, 0.4308, 0.6664], ["O", 0.5026, 0.1466, 0.9485], ["O", 0.9438, 0.4451, 0.9023], ["O", 0.3101, 0.4326, 0.7142], ["O", 0.4781, 0.1667, 0.7593], ["Hf", 0.3683, 0.6227, 0.8133], ["O", 0.4029, 0.0451, 0.878], ["O", 0.1265, 0.8181, 0.8882], ["O", 0.6979, 0.6074, 0.5327], ["O", 0.6064, 0.4821, 0.9546], ["O", 0.9464, 0.5183, 0.6407], ["P", 0.8073, 0.2377, 0.5928], ["O", 0.0833, 0.9613, 0.9274], ["P", 0.2287, 0.5018, 0.9193], ["O", 0.4424, 0.3758, 0.9603], ["O", 0.7804, 0.728, 0.9298], ["P", 0.715, 0.8589, 0.5474], ["O", 0.5006, 0.8768, 0.8625], ["P", 0.3336, 0.8048, 0.9667], ["O", 0.7584, 0.4727, 0.4933], ["O", 0.1404, 0.8496, 0.5568], ["O", 0.6162, 0.7039, 0.6023], ["O", 0.1597, 0.7707, 0.6526], ["P", 0.9077, 0.2171, 0.9402], ["O", 0.1492, 0.3395, 0.4696], ["O", 0.4915, 0.0112, 0.8172], ["O", 0.9946, 0.8053, 0.749], ["P", 0.3744, 0.4503, 0.7466], ["O", 0.5992, 0.4073, 0.6457], ["O", 0.6796, 0.0689, 0.9426], ["P", 0.3278, 0.8723, 0.4817], ["O", 0.6087, 0.997, 0.4787], ["O", 0.8538, 0.2528, 0.9086], ["O", 0.0199, 0.9906, 0.7595], ["O", 0.7165, 0.013, 0.8056], ["O", 0.7778, 0.7875, 0.5699], ["O", 0.1215, 0.4982, 0.9008], ["O", 0.1411, 0.4045, 0.5323], ["O", 0.6072, 0.1795, 0.8311], ["O", 0.2653, 0.6094, 0.9134], ["O", 0.0599, 0.7844, 0.9502], ["O", 0.1182, 0.525, 0.4795], ["O", 0.8492, 0.1658, 0.9708], ["P", 0.9747, 0.5587, 0.6043], ["O", 0.7573, 0.3576, 0.7438], ["O", 0.8992, 0.4469, 0.4487], ["O", 0.0542, 0.2057, 0.5258], ["P", 0.4193, 0.8059, 0.8446], ["O", 0.8016, 0.0091, 0.725], ["O", 0.5759, 0.0772, 0.5504], ["O", 0.0765, 0.3115, 0.8841], ["O", 0.3035, 0.9174, 0.4444], ["O", 0.8933, 0.6285, 0.5892], ["O", 0.7396, 0.3057, 0.6166], ["O", 0.8131, 0.2993, 0.4772], ["O", 0.6694, 0.6918, 0.9828], ["O", 0.2204, 0.6406, 0.8403], ["O", 0.6538, 0.582, 0.7448], ["O", 0.471, 0.4929, 0.9079], ["O", 0.2188, 0.4785, 0.9585], ["O", 0.985, 0.1202, 0.9272], ["O", 0.9335, 0.972, 0.9681], ["O", 0.5699, 0.8008, 0.6776], ["O", 0.7267, 0.8469, 0.5083], ["P", 0.485, 0.9991, 0.8581], ["Hf", 0.0163, 0.3366, 0.5534], ["P", 0.0834, 0.6766, 0.6523], ["O", 0.6185, 0.5911, 0.4714], ["O", 0.1681, 0.8723, 0.7661], ["P", 0.5695, 0.9082, 0.6613], ["P", 0.1512, 0.9129, 0.5256], ["O", 0.6295, 0.2031, 0.8988], ["O", 0.3246, 0.5077, 0.7766], ["O", 0.11, 0.0259, 0.5302], ["O", 0.4139, 0.3429, 0.7617], ["O", 0.2954, 0.422, 0.8994], ["P", 0.7038, 0.0586, 0.4725], ["O", 0.3151, 0.9084, 0.9841], ["P", 0.4666, 0.2602, 0.7365], ["O", 0.6975, 0.8771, 0.9616], ["O", 0.291, 0.7621, 0.4815], ["O", 0.3129, 0.8523, 0.8495], ["P", 0.6924, 0.2684, 0.7326]]}, "structure_after_r2scan": {"lattice_angstrom": [[13.113, 0.0, 0.0], [0.0, 13.113, 0.0], [0.0, 0.0, 37.486]], "sites_fractional": [["In", 0.9601, 0.9909, 0.4389], ["In", 0.2447, 0.2232, 0.4466], ["In", 0.0319, 0.5375, 0.4401], ["In", 0.2261, 0.7538, 0.4303], ["In", 0.484, 0.9616, 0.4449], ["In", 0.7552, 0.2572, 0.4274], ["In", 0.511, 0.5016, 0.4439], ["In", 0.7683, 0.8093, 0.4612], ["Sb", 0.1327, 0.3784, 0.3949], ["Sb", 0.3815, 0.1171, 0.3993], ["Sb", 0.1101, 0.8912, 0.3911], ["Sb", 0.377, 0.6244, 0.3985], ["Sb", 0.6251, 0.3903, 0.3926], ["Sb", 0.8827, 0.1304, 0.3884], ["Sb", 0.6345, 0.8585, 0.3995], ["Sb", 0.8801, 0.6387, 0.3948], ["In", 0.0119, 0.2624, 0.3488], ["In", 0.254, 0.0047, 0.3514], ["In", 0.9998, 0.7521, 0.3489], ["In", 0.2547, 0.5011, 0.3513], ["In", 0.4987, 0.2508, 0.3529], ["In", 0.7468, 0.9965, 0.3517], ["In", 0.499, 0.7457, 0.3521], ["In", 0.7615, 0.5113, 0.3507], ["Sb", 0.125, 0.125, 0.3061], ["Sb", 0.375, 0.375, 0.3061], ["Sb", 0.125, 0.625, 0.3061], ["Sb", 0.375, 0.875, 0.3061], ["Sb", 0.625, 0.125, 0.3061], ["Sb", 0.875, 0.375, 0.3061], ["Sb", 0.625, 0.625, 0.3061], ["Sb", 0.875, 0.875, 0.3061], ["In", 0.0, 0.0, 0.2624], ["In", 0.25, 0.25, 0.2624], ["In", 0.0, 0.5, 0.2624], ["In", 0.25, 0.75, 0.2624], ["In", 0.5, 0.0, 0.2624], ["In", 0.75, 0.25, 0.2624], ["In", 0.5, 0.5, 0.2624], ["In", 0.75, 0.75, 0.2624], ["Sb", 0.125, 0.375, 0.2186], ["Sb", 0.375, 0.125, 0.2186], ["Sb", 0.125, 0.875, 0.2186], ["Sb", 0.375, 0.625, 0.2186], ["Sb", 0.625, 0.375, 0.2186], ["Sb", 0.875, 0.125, 0.2186], ["Sb", 0.625, 0.875, 0.2186], ["Sb", 0.875, 0.625, 0.2186], ["In", 0.0, 0.25, 0.1749], ["In", 0.25, 0.0, 0.1749], ["In", 0.0, 0.75, 0.1749], ["In", 0.25, 0.5, 0.1749], ["In", 0.5, 0.25, 0.1749], ["In", 0.75, 0.0, 0.1749], ["In", 0.5, 0.75, 0.1749], ["In", 0.75, 0.5, 0.1749], ["Sb", 0.125, 0.125, 0.1312], ["Sb", 0.375, 0.375, 0.1312], ["Sb", 0.125, 0.625, 0.1312], ["Sb", 0.375, 0.875, 0.1312], ["Sb", 0.625, 0.125, 0.1312], ["Sb", 0.875, 0.375, 0.1312], ["Sb", 0.625, 0.625, 0.1312], ["Sb", 0.875, 0.875, 0.1312], ["In", 0.0029, 0.9933, 0.0875], ["In", 0.2445, 0.2564, 0.0854], ["In", 0.0071, 0.4886, 0.0851], ["In", 0.2427, 0.7573, 0.0871], ["In", 0.4945, 0.0066, 0.0853], ["In", 0.7576, 0.2427, 0.0875], ["In", 0.5104, 0.4883, 0.0888], ["In", 0.7525, 0.7518, 0.0838], ["Sb", 0.1498, 0.396, 0.0379], ["Sb", 0.3618, 0.1288, 0.0378], ["Sb", 0.0942, 0.8449, 0.0419], ["Sb", 0.3983, 0.638, 0.0516], ["Sb", 0.6141, 0.3514, 0.0433], ["Sb", 0.876, 0.1146, 0.0437], ["Sb", 0.6508, 0.9127, 0.0447], ["Sb", 0.8568, 0.5927, 0.041], ["In", 0.0138, 0.2485, 0.0088], ["In", 0.2096, 0.9952, 0.0081], ["In", 0.959, 0.6958, 0.9853], ["In", 0.3116, 0.5797, 0.9891], ["In", 0.4836, 0.2606, 0.9893], ["In", 0.7689, 0.0223, 0.9794], ["In", 0.5261, 0.7719, 0.0111], ["In", 0.7117, 0.472, 0.9918], ["O", 0.9946, 0.8749, 0.8079], ["Hf", 0.901, 0.0749, 0.7506], ["O", 0.4037, 0.6987, 0.8592], ["O", 0.4709, 0.9456, 0.6699], ["O", 0.0273, 0.106, 0.6487], ["P", 0.7757, 0.0243, 0.8251], ["O", 0.8663, 0.1644, 0.6172], ["P", 0.6993, 0.4107, 0.6374], ["O", 0.0951, 0.8632, 0.4916], ["P", 0.0314, 0.4101, 0.8791], ["O", 0.4422, 0.8756, 0.4927], ["O", 0.6662, 0.953, 0.6757], ["O", 0.4794, 0.4137, 0.4906], ["P", 0.8688, 0.5137, 0.9243], ["O", 0.6691, 0.179, 0.7583], ["O", 0.818, 0.9316, 0.8428], ["P", 0.237, 0.7338, 0.6756], ["O", 0.2796, 0.6972, 0.767], ["O", 0.0067, 0.4736, 0.5779], ["O", 0.9447, 0.2786, 0.662], ["O", 0.7337, 0.0905, 0.5145], ["P", 0.5318, 0.5858, 0.7453], ["O", 0.8452, 0.6598, 0.7301], ["Hf", 0.0787, 0.5958, 0.8176], ["O", 0.0037, 0.6865, 0.8449], ["O", 0.8239, 0.7806, 0.9863], ["O", 0.446, 0.7594, 0.8014], ["O", 0.823, 0.446, 0.9524], ["P", 0.3963, 0.4198, 0.8749], ["P", 0.4888, 0.4851, 0.9446], ["O", 0.7212, 0.1584, 0.5762], ["O", 0.2004, 0.7749, 0.7126], ["O", 0.3196, 0.8879, 0.7507], ["O", 0.2928, 0.4353, 0.5009], ["Hf", 0.5632, 0.0811, 0.7795], ["O", 0.6031, 0.9868, 0.738], ["Hf", 0.668, 0.6995, 0.7062], ["P", 0.6272, 0.1379, 0.8608], ["P", 0.0411, 0.8425, 0.9146], ["O", 0.6124, 0.6548, 0.8906], ["O", 0.7841, 0.6565, 0.4796], ["O", 0.9262, 0.2084, 0.7363], ["O", 0.9809, 0.2854, 0.956], ["P", 0.3144, 0.3525, 0.6662], ["O", 0.5038, 0.5705, 0.7841], ["O", 0.9346, 0.3954, 0.5146], ["O", 0.9879, 0.6768, 0.6721], ["O", 0.432, 0.7995, 0.5885], ["Hf", 0.8735, 0.5593, 0.6828], ["O", 0.9194, 0.457, 0.7161], ["O", 0.9373, 0.5965, 0.9381], ["P", 0.7287, 0.7812, 0.9632], ["O", 0.1601, 0.1155, 0.4773], ["P", 0.6071, 0.1792, 0.9367], ["O", 0.0713, 0.6265, 0.6134], ["O", 0.2645, 0.9202, 0.5138], ["O", 0.7174, 0.8357, 0.726], ["O", 0.9419, 0.8427, 0.8934], ["O", 0.5692, 0.0369, 0.8703], ["Hf", 0.2527, 0.7387, 0.8784], ["Hf", 0.867, 0.3214, 0.7053], ["P", 0.2532, 0.8001, 0.7515], ["O", 0.7429, 0.1025, 0.856], ["O", 0.7808, 0.7106, 0.8625], ["O", 0.7479, 0.6377, 0.6672], ["P", 0.0095, 0.0312, 0.9509], ["O", 0.3934, 0.2534, 0.695], ["O", 0.7346, 0.9726, 0.5666], ["P", 0.7132, 0.5838, 0.4985], ["P", 0.0758, 0.103, 0.5045], ["O", 0.5888, 0.886, 0.6189], ["P", 0.677, 0.0717, 0.5513], ["O", 0.52, 0.6927, 0.7305], ["O", 0.6384, 0.2708, 0.9586], ["Hf", 0.8948, 0.7935, 0.8441], ["O", 0.0745, 0.7042, 0.4555], ["O", 0.343, 0.7366, 0.6662], ["O", 0.0301, 0.256, 0.6032], ["O", 0.3248, 0.7974, 0.919], ["O", 0.5992, 0.8395, 0.5561], ["O", 0.5668, 0.2979, 0.7205], ["O", 0.8545, 0.2937, 0.5671], ["P", 0.3773, 0.3696, 0.4793], ["O", 0.4282, 0.8307, 0.9737], ["O", 0.9783, 0.0644, 0.4872], ["O", 0.7785, 0.5575, 0.9008], ["P", 0.9808, 0.1984, 0.6348], ["P", 0.8551, 0.4034, 0.4856], ["O", 0.3619, 0.393, 0.4395], ["O", 0.383, 0.5036, 0.8469], ["P", 0.91, 0.6972, 0.7613], ["O", 0.4268, 0.5819, 0.9503], ["O", 0.4497, 0.514, 0.7246], ["O", 0.7896, 0.9875, 0.4601], ["O", 0.2174, 0.3013, 0.6605], ["O", 0.357, 0.2575, 0.4866], ["P", 0.5415, 0.801, 0.5919], ["O", 0.9973, 0.624, 0.7712], ["O", 0.0437, 0.47, 0.8434], ["O", 0.7335, 0.224, 0.6964], ["O", 0.9734, 0.7185, 0.5141], ["O", 0.8486, 0.7313, 0.793], ["P", 0.173, 0.4166, 0.4988], ["O", 0.6728, 0.1422, 0.4529], ["Hf", 0.7321, 0.6349, 0.5897], ["O", 0.0852, 0.0753, 0.978], ["P", 0.0343, 0.8737, 0.7705], ["O", 0.7238, 0.49, 0.608], ["O", 0.4149, 0.3167, 0.8626], ["O", 0.9323, 0.8346, 0.4609], ["P", 0.722, 0.6646, 0.8941], ["P", 0.6926, 0.9466, 0.7166], ["O", 0.1763, 0.6227, 0.6721], ["P", 0.0145, 0.7705, 0.483], ["O", 0.8554, 0.0778, 0.8012], ["O", 0.2624, 0.7292, 0.9776], ["O", 0.7824, 0.4244, 0.6672], ["O", 0.4929, 0.1639, 0.943], ["O", 0.9253, 0.4484, 0.8946], ["O", 0.2851, 0.427, 0.711], ["O", 0.4597, 0.1652, 0.7511], ["Hf", 0.3674, 0.6133, 0.8086], ["O", 0.3748, 0.026, 0.8768], ["O", 0.1259, 0.8135, 0.8888], ["O", 0.7041, 0.6088, 0.539], ["O", 0.601, 0.4982, 0.9522], ["O", 0.9534, 0.501, 0.6408], ["P", 0.7973, 0.2336, 0.5944], ["O", 0.07, 0.9566, 0.925], ["P", 0.2156, 0.498, 0.9172], ["O", 0.4369, 0.3993, 0.966], ["O", 0.7641, 0.7305, 0.9265], ["P", 0.7179, 0.8578, 0.5533], ["O", 0.4907, 0.8769, 0.8546], ["P", 0.3198, 0.8183, 0.9597], ["O", 0.7628, 0.4732, 0.4997], ["O", 0.1382, 0.8396, 0.559], ["O", 0.5972, 0.7002, 0.6013], ["O", 0.1459, 0.7785, 0.649], ["P", 0.9013, 0.2147, 0.9377], ["O", 0.1498, 0.3291, 0.4735], ["O", 0.4624, 0.0221, 0.8145], ["O", 0.9684, 0.7983, 0.7464], ["P", 0.3582, 0.4499, 0.7406], ["O", 0.5945, 0.4052, 0.6497], ["O", 0.6683, 0.0827, 0.9403], ["P", 0.3308, 0.8582, 0.4849], ["O", 0.6076, 0.9836, 0.4806], ["O", 0.846, 0.251, 0.9064], ["O", 0.0237, 0.9772, 0.752], ["O", 0.6819, 0.0007, 0.8033], ["O", 0.7717, 0.7888, 0.5795], ["O", 0.1053, 0.4694, 0.9061], ["O", 0.1432, 0.3882, 0.5369], ["O", 0.5906, 0.1792, 0.8259], ["O", 0.2336, 0.6056, 0.9045], ["O", 0.0421, 0.7788, 0.9478], ["O", 0.1236, 0.5145, 0.4856], ["O", 0.8406, 0.1675, 0.9686], ["P", 0.9735, 0.5492, 0.6048], ["O", 0.7436, 0.3507, 0.7427], ["O", 0.8972, 0.4535, 0.4523], ["O", 0.0508, 0.1935, 0.5284], ["P", 0.4144, 0.7998, 0.8372], ["O", 0.7906, 0.0092, 0.7228], ["O", 0.5671, 0.0681, 0.5518], ["O", 0.0495, 0.3017, 0.877], ["O", 0.3126, 0.9067, 0.4475], ["O", 0.8884, 0.621, 0.594], ["O", 0.7299, 0.3005, 0.6187], ["O", 0.807, 0.3011, 0.4776], ["O", 0.6451, 0.7113, 0.9781], ["O", 0.2172, 0.638, 0.8315], ["O", 0.64, 0.5575, 0.734], ["O", 0.4793, 0.4585, 0.9029], ["O", 0.2184, 0.4882, 0.9571], ["O", 0.974, 0.1155, 0.9247], ["O", 0.9225, 0.9705, 0.9664], ["O", 0.5847, 0.783, 0.6729], ["O", 0.7492, 0.8498, 0.5154], ["P", 0.4602, 0.998, 0.8547], ["Hf", 0.0128, 0.325, 0.5552], ["P", 0.0843, 0.6745, 0.6509], ["O", 0.6103, 0.5792, 0.481], ["O", 0.1434, 0.8292, 0.7714], ["P", 0.5631, 0.8921, 0.6604], ["P", 0.1514, 0.9016, 0.5275], ["O", 0.6213, 0.2091, 0.8929], ["O", 0.3125, 0.4983, 0.7732], ["O", 0.1121, 0.0153, 0.5319], ["O", 0.4108, 0.3466, 0.7537], ["O", 0.2893, 0.4223, 0.8983], ["P", 0.6999, 0.05, 0.475], ["O", 0.2606, 0.9176, 0.964], ["P", 0.4551, 0.2597, 0.7283], ["O", 0.6962, 0.8896, 0.956], ["O", 0.2889, 0.7501, 0.4834], ["O", 0.3062, 0.8437, 0.8398], ["P", 0.6806, 0.2617, 0.73]]}, "definitions": "The barrier for holes is the channel's valence edge less the insulator's, and that for electrons is the insulator's conduction edge less the channel's. By our own rule, the glass's valence edge passes over one filled level for every 20 anions, which in oxides usually puts it 0.2 to 0.7 eV under the highest, and with nitrogen can put it further. Its conduction edge passes over up to as many empty levels that are spread over fewer than ten atoms.", "notes_on_the_results": {"caveats": ["The channel has next to no gap in this calculation, and any that the real one has would lower the barrier for electrons."], "why_null": "Most of this design's stacks have no gap, so charge can cross their interfaces and pin the line-up. The mean barriers are left null, as are those of each stack with no gap."}, "run_times": ["r²SCAN and HSE06 on the channel's crystal in our DFT code (8 atoms): 59 s on 16 vCPUs (AMD EPYC).", "melt, quench and vibrations of the glass with PET-MAD, 6 runs (102 atoms): 901 to 1,815 s each on 4 vCPUs (AMD EPYC, Intel Xeon).", "r²SCAN relaxation of the glass in our DFT code, 6 runs (102 atoms): 179 to 1,545 s each on 16 vCPUs (AMD EPYC, Intel Xeon).", "levels of the glass in our DFT code, once with HSE06 and twice with dielectric-dependent PBE0, 6 runs (102 atoms): 426 to 597 s each on 16 vCPUs (Intel Xeon).", "melt and quench of the insulator on the channel with PET-MAD, 10 runs (287 atoms): 837 to 1,986 s each on 16 vCPUs (AMD EPYC, Intel Xeon).", "r²SCAN relaxation of the stack in our DFT code, 10 runs (287 atoms): 647 to 1,644 s each on 16 vCPUs (AMD EPYC, Intel Xeon)."]}